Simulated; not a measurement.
{"formula": "AgInTe2", "space_group": "R3m", "property": "relaxed structure and formation energy", "method": {"name": "r²SCAN+rVV10", "program": "dft", "known_error": "On compounds with a large volume per atom in our tests, it missed measured formation enthalpies by 0.06 eV per atom and volumes by 1.7% on average. Its competing phases and elements may have used any of our builds. Put on one zero, their energies agreed within 0.13 meV per atom in nine of ten, but about one magnetic run in fifty ended in another state."}, "notes": ["A learned potential took the relaxation's first steps, and DFT finished it. No distortion of lower symmetry was looked for, except any that an order of spins or orbitals brings, so the crystal may be unstable against one.", "The values with spin–orbit coupling rest on a further run, with no atom moved. All the others leave it out.", "The hull is built from a list of measured and predicted phases of these elements, in the same method. Most of those were relaxed by a learned potential and then loosely by DFT, which in a few left the potential's cell as it was.", "In our tests the cohesive energies of 22 transition metals missed by 0.4 eV per atom on average, and a compound carries its elements' errors in proportion.", "A label such as Te1 counts that element's sites, in the structure's order.", "The formation energy is relative to fcc Ag, fcc In and trigonal Te.", "r²SCAN+rVV10 puts Cu's and Ag's filled d levels too high, so such a compound's gap is typically 0.6 to 1.1 eV too narrow, and can close."], "caution": "Some of these results are doubtful; see the notes after them.", "values": {"formation_energy_eV_per_atom": -0.262, "energy_above_hull_meV_per_atom": 63, "cohesive_energy_eV_per_atom": 2.97, "band_gap_eV": 0.0, "states_at_fermi_level_per_eV_per_atom": 0.13, "unenhanced_sommerfeld_coefficient_mJ_per_K2_per_mol_of_atoms": 0.3, "density_g_per_cm3": 5.91, "volume_Å3_per_atom": 33.57, "magnetic_order": "none", "formation_energy_with_spin_orbit_eV_per_atom": -0.259, "band_gap_with_spin_orbit_eV": 0.0, "states_at_fermi_level_with_spin_orbit_per_eV_per_atom": 0.1, "dimensions_of_bonding": 3, "is_polar": true, "nearest_neighbours_Å": {"Ag–Te": 2.71, "In–Te": 2.71}, "neighbours": {"Ag": "4 Te (3 at 2.71 and 1 at 2.89 Å) [AgTe₄ tetrahedron, angles 102 to 116°]", "In": "4 Te (1 at 2.71 and 3 at 2.91 Å) [InTe₄ tetrahedron, angles 104 to 114°]", "Te1": "3 Ag at 2.71 Å and 1 In at 2.71 Å", "Te2": "1 Ag at 2.89 Å and 3 In at 2.91 Å"}, "lowest_mixture_of_other_formulas": [{"formula": "AgIn5Te8", "space_group": "C2", "share_of_atoms": 0.7, "formation_energy_eV_per_atom": -0.401, "structure_is_from": "the Materials Project"}, {"formula": "Ag2Te", "space_group": "P2_1/c", "share_of_atoms": 0.3, "formation_energy_eV_per_atom": -0.081, "structure_is_from": "the Materials Project"}], "energy_above_that_mixture_meV_per_atom": 43}, "measured": ["Measured on AgInTe2 (chalcopyrite, I-42d): band gap 0.96 eV.", "Measured on AgInTe2 (I-42d): band gap 1.04 eV.", "Measured on AgInTe2 (I-42d): band gap 0.95 eV (photoconductivity).", "Measured on AgInTe2 (I-42d): cohesive energy 2.68 eV per atom (mass spectrometry).", "Measured on AgInTe2 (I-42d): cohesive energy 2.68 eV per atom (heat of atomization).", "Measured on AgInTe2 (chalcopyrite, I-42d): density 6.12 g/cm³ (X-ray).", "Measured on AgInTe2 (chalcopyrite, I-42d): density 6.08 g/cm³.", "Measured on AgInTe2 (I-42d): formation enthalpy -123 kJ/mol.", "Measured on InAgTe2 (I-42d): volume 33.02 Å³/atom (diffraction)."], "structure": {"cell": {"a": 4.592, "c": 22.059}, "sites": [["Ag", "3a", 0, 0, 0], ["In", "3a", 0, 0, 0.4811], ["Te", "3a", 0, 0, 0.3582], ["Te", "3a", 0, 0, 0.8691]], "relaxed_in": "r²SCAN+rVV10", "before_relaxation": {"source": "a calculated one from the Alexandria database", "space_group": "R3m", "cell": {"a": 4.658, "c": 22.421}, "sites": [["Ag", "3a", 0, 0, 0], ["In", "3a", 0, 0, 0.4816], ["Te", "3a", 0, 0, 0.3585], ["Te", "3a", 0, 0, 0.8693]]}}, "notes_on_the_results": {"notes": ["The states at the Fermi level are averaged over about 0.1 eV. Its bands overlap so little that this average may be what gives it most of them, so they and the Sommerfeld coefficient are only rough.", "Through its 4 Te, Ag shares corners with 6 Ag (Ag–Te–Ag 116°) and 6 In. Through its 4 Te, In shares corners with 6 Ag and 6 In (In–Te–In 104°).", "The crystal lies 63 meV per atom above another structure of this formula, a measured one (COD 1509412) in space group I-42d. That structure has a formation energy of −0.325 eV per atom and 33.5 Å³ per atom, and is listed with 8 atoms in its primitive cell. On its own mesh of k-points, that structure's gap is 0.6 eV in r²SCAN+rVV10 (a full calculation, which looks between those k-points, may find it up to 1 eV narrower, or closed).", "No lower state came from starting with parallel spins.", "It has no gap, as the valence and conduction bands overlap, by at least 0.17 eV.", "With spin–orbit coupling it has no gap, as the valence and conduction bands overlap by at least 0.05 eV. Without it there is none, as they overlap by at least 0.17 eV. The two overlaps come from different k-points, so a change in them needn't all be the coupling's."]}, "run_times": {"relaxation_and_ground_state": ["The learned potential PET-MAD, first guess at the structure, which DFT may not use (4 atoms): 11 s on 4 vCPUs (Intel Xeon).", "r²SCAN+rVV10 single point, 4 runs (4 atoms): from 10 s (64 k-points, spin-polarised) to 20 s (256 k-points, spin-polarised, light settings) on 4 vCPUs (AMD EPYC), summing to 59 s.", "r²SCAN+rVV10 relaxation (4 atoms, 256 k-points, 5 steps): 23 s on 4 vCPUs (AMD EPYC).", "r²SCAN+rVV10 relaxation (4 atoms, 1,728 k-points, 7 steps): 26 s on 16 vCPUs (AMD EPYC).", "r²SCAN+rVV10 single point with band energies, 3 runs (4 atoms, 392 k-points): from 15 s (bands at 22 k-points) to 33 s (bands at 168 k-points) on 4 vCPUs (AMD EPYC), summing to 64 s.", "r²SCAN+rVV10 single point with band energies (4 atoms, 392 k-points, bands at 664 k-points): 16 s on 16 vCPUs (AMD EPYC).", "r²SCAN+rVV10 single point with density of states (4 atoms, 1,323 k-points): 12 s on 16 vCPUs (AMD EPYC).", "r²SCAN+rVV10+SOC single point with density of states (4 atoms, 1,323 k-points): 24 s on 16 vCPUs (AMD EPYC).", "r²SCAN+rVV10+SOC single point with band energies (4 atoms, 1,323 k-points, bands at 9 k-points): 25 s on 16 vCPUs (AMD EPYC).", "Together these used 38 vCPU-minutes."]}}